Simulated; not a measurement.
{"formula": "Sc3MnAl3Sn2", "space_group": "P-62m", "property": "magnetocrystalline anisotropy and orbital moments", "method": {"name": "r²SCAN with spin–orbit coupling, in the projected form, by second variation, summed by tetrahedra", "program": "dft", "known_error": "On 20 ferromagnetic metals in our tests, given their measured structures and orders, it had the measured easy direction for 16 and the anisotropy constant within a factor of two for 10, but another order can reverse its sign. r²SCAN has no unique form for spins that can tilt. On 60 random magnets with small cells, in the DFT code but with smearing, older PAW data and coarser k-meshes, the spin–orbit part in its multicollinear form, which we trust less, differed from the projected form's by a median of 21%, and had the other sign for 6. In the projected form, second variation came within 10% of self-consistent runs for 56 of the 58 of those that had both."}, "notes": ["The anisotropy is for 0 K, and includes the dipolar energy. We haven't tested the orbital moments against measurements.", "The remaining notes are on the crystal's structure and ground state.", "r²SCAN can give a metal moments that are too large, or that the real one lacks, and can choose the wrong order."], "values": {"anisotropy_constant_MJ_per_m3": 0.039, "anisotropy_energy_meV_per_magnetic_atom": 0.042, "easy_axis": "c", "direction_is_clear_of_the_k_point_error": false, "orbital_moments_μB": {"spins along c": {"Mn": 0.01}, "spins along a": {"Mn": 0.018}}}, "structure": {"cell": {"a": 7.024, "c": 4.132}, "sites": [["Sc", "3f", 0.3987, 0, 0], ["Mn", "1a", 0, 0, 0], ["Al", "3g", 0.7725, 0, 0.5], ["Sn", "2d", "1/3", "2/3", 0.5]], "relaxed_in": "r²SCAN", "starting_structure": "a calculated one from the Alexandria database"}, "ground_state": {"method": "r²SCAN", "program": "dft", "energy_above_hull_meV_per_atom": 59, "magnetic_order": "antiferromagnetic"}, "notes_on_the_results": {"notes": ["In the calculated order, spins are opposed in all of the Mn–Mn pairs at 4.13 Å. The real crystal's pattern can be another.", "Spin–orbit coupling is added to the collinear state by second variation. In r²SCAN the spin moments within atomic spheres are Sc ±0.11, Mn ±3.07 μB.", "The easy axis comes out as c. Spins at right angles to it, along a, cost 0.042 meV per magnetic atom more, so K = 0.0385 MJ/m³, to within about 0.0337 from the k-points and how they are summed. K is too near its error, so which direction is easier isn't settled.", "In meV per magnetic atom, the energy along a less that along c is made of −0.0188 from spin–orbit coupling in second variation with smearing, +0.0744 from removing the smearing and −0.0131 from the dipolar fields between the atoms (without a sample's shape). Half the change in each element's spin–orbit energy is Sc +0.0107, Mn −0.0407, Al +0.0084, Sn +0.0026. That splits what two elements cause together equally between them, and would add up to the first part if second order were exact. The shares leave out what removing the smearing adds, so they are at best a rough guide to which element causes the anisotropy.", "Orbital moments are means over a site's atoms, projected on orthogonalised (Löwdin) atomic orbitals, in second variation, and positive where parallel to the atom's spin.", "The dipolar part is summed over the spin density of the run without spin–orbit coupling. It leaves out each atom's field on itself, taking an atom to be all the points that lie nearest to it. With touching spheres as the atoms, it would be −0.016 meV per magnetic atom, in place of −0.013.", "In its projected form, r²SCAN sees the spin density only along the direction that is being tested, so a tilt of the spins away from that direction has no exchange field.", "The finest k-mesh has 1,080 points. The directions' energies are summed on it by tetrahedra, which have no smearing but converge more slowly with the k-mesh. The density, the spin and orbital moments and the elements' shares have a Gaussian smearing of 0.1 eV. The PAW data and the cutoff, of 528 eV, are the defaults of the DFT code."]}, "run_times": {"this_property": ["r²SCAN single point (18 atoms, 135 k-points, spin-polarised): 68 s on 4 vCPUs (Intel Xeon).", "NumPy and SciPy, dipolar sum over the spin density: 19 s on 4 vCPUs (Intel Xeon).", "r²SCAN single point with force-theorem magnetic anisotropy, continued from the converged state (18 atoms, 135 k-points, 1,080-point k-mesh for the non-self-consistent bands, spin-polarised): 16 min on 4 vCPUs (Intel Xeon).", "Together these used 72 vCPU-minutes."]}}